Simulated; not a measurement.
{"formula": "Y8Al3Ge9", "space_group": "C2/m", "property": "electric field gradients and quadrupole couplings", "method": {"name": "r²SCAN", "program": "dft", "known_error": "In our tests on 74 crystals, 83 quadrupole couplings of various elements lay typically 10% from the measured ones, and within 25% four times in five, though small ones can be far off."}, "notes": ["The gradients are for atoms at rest. Vzz is the tensor's principal value of largest size. A coupling is the size of eQVzz/h, for the isotope's tabulated quadrupole moment Q (Stone, IAEA, INDC(NDS)-0833, 2021). A site's number counts its element's sites in the structure's order."], "caution": "Some of these results are doubtful; see the notes after them.", "values": {"sites": {"Y1": {"Vzz_1e21_V_per_m2": 1.76, "asymmetry": 0.82}, "Y2": {"Vzz_1e21_V_per_m2": -1.78, "asymmetry": 0.66}, "Y3": {"Vzz_1e21_V_per_m2": -1.88, "asymmetry": 0.84}, "Y4": {"Vzz_1e21_V_per_m2": 2.44, "asymmetry": 0.74}, "Al1": {"Vzz_1e21_V_per_m2": -2.24, "asymmetry": 0.57, "Vzz_axis": "at 90° to its shortest bond (to Ge)", "isotope": "27Al", "quadrupole_coupling_size_MHz": 7.95, "highest_NQR_line_MHz": 2.26}, "Al2": {"Vzz_1e21_V_per_m2": -2.18, "asymmetry": 0.59, "Vzz_axis": "at 88° to its shortest bond (to Ge)", "isotope": "27Al", "quadrupole_coupling_size_MHz": 7.75, "highest_NQR_line_MHz": 2.19}, "Ge1": {"Vzz_1e21_V_per_m2": -18.9, "asymmetry": 0.8, "isotope": "73Ge", "quadrupole_coupling_size_MHz": 89.5, "highest_NQR_line_MHz": 14.1}, "Ge2": {"Vzz_1e21_V_per_m2": 13.0, "asymmetry": 0.98, "isotope": "73Ge", "quadrupole_coupling_size_MHz": 61.6, "highest_NQR_line_MHz": 9.42}, "Ge3": {"Vzz_1e21_V_per_m2": 9.89, "asymmetry": 1.0, "isotope": "73Ge", "quadrupole_coupling_size_MHz": 46.9, "highest_NQR_line_MHz": 7.14}, "Ge4": {"Vzz_1e21_V_per_m2": 11.6, "asymmetry": 0.67, "isotope": "73Ge", "quadrupole_coupling_size_MHz": 54.8, "highest_NQR_line_MHz": 8.79}, "Ge5": {"Vzz_1e21_V_per_m2": 11.1, "asymmetry": 0.7, "isotope": "73Ge", "quadrupole_coupling_size_MHz": 52.4, "highest_NQR_line_MHz": 8.38}}}, "structure": {"cell": {"a": 10.573, "b": 4.077, "c": 20.211, "beta": 100.1}, "sites": [["Y", "4i", 0.043, 0, 0.177], ["Y", "4i", 0.1948, 0, 0.5702], ["Y", "4i", 0.2808, 0, 0.9285], ["Y", "4i", 0.482, 0, 0.3198], ["Al", "2a", 0, 0, 0], ["Al", "4i", 0.2389, 0, 0.753], ["Ge", "2d", 0, 0.5, 0.5], ["Ge", "4i", 0.0894, 0, 0.4231], ["Ge", "4i", 0.1978, 0, 0.3184], ["Ge", "4i", 0.3311, 0, 0.1773], ["Ge", "4i", 0.4328, 0, 0.0703]], "relaxed_in": "r²SCAN", "starting_structure": "a guess, made by putting other elements into another crystal's structure, and relaxing or resizing it with learned potentials"}, "ground_state": {"method": "r²SCAN", "program": "dft", "energy_above_hull_meV_per_atom": 12, "magnetic_order": "none"}, "notes_on_the_results": {"notes": ["By Löwdin's projections, Al1's p orbital along the axis of Vzz holds 0.94 electrons, and the two across it 0.64 each on average; Al2's p orbital along the axis of Vzz holds 0.94 electrons, and the two across it 0.64 each on average. These counts move charge from anions to cations, so they compare only between sites with like neighbours, and to about 0.03 electron. In our tests such counts followed large changes of a gradient, but not always those of about 10%.", "At Y1, Y2, Y3, Y4, Ge1, Ge2, Ge3, Ge4 and Ge5, a coarser mesh of k-points may change the gradient by up to a quarter, or by 0.04 × 10²¹ V/m² where it is small.", "Where the asymmetry is near 1, Vzz's sign and axis say little."]}, "run_times": {"this_property": ["r²SCAN single point with electric field gradients, 2 runs (20 atoms): 26 s (192 k-points) and 32 s (441 k-points) on 16 vCPUs.", "r²SCAN single point (20 atoms, 192 k-points): 29 s on 16 vCPUs (AMD EPYC).", "Together these used 23 vCPU-minutes."]}}